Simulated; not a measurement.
{"formula": "CaZrGeO5", "space_group": "P-1", "property": "surface energy and band edges", "of": {"face": "(1 0 -2)", "termination": "O, with O at 0.92 Å and O at 1.30 Å beneath it as cut"}, "method": {"name": "r²SCAN on a slab, with HSE06 for the band edges that are marked so", "program": "dft", "known_error": "In our tests on ten faces, ionisation energies were on average 0.4 eV off in HSE06 and 0.8 in r²SCAN, and up to 1.1 and 1.7 too low (MgO), and seven faces' affinities 0.3 and 0.4 eV off on average, and up to 0.9 and 1.2; the surface energy is untested."}, "notes": ["The band edges are the crystal's own, and leave out the face's states in the gap.", "The cut isn't flat, but goes round some atoms.", "The slab is bare and stoichiometric. A learned potential (PET-OMat) chose its cut and starting positions, from which r²SCAN relaxed it, with its middle held. A reconstruction may have been missed.", "The remaining notes are on the crystal's structure and ground state.", "The gap in r²SCAN is typically 20 to 30% too narrow, by our tests."], "caution": "Some of these results are doubtful; see the notes after them.", "structure": {"cell": {"a": 5.579, "b": 5.79, "c": 7.469, "alpha": 104.42, "beta": 101.78, "gamma": 107.29}, "sites": [["Ca", "2i", 0.3462, 0.6811, 0.2052], ["Zr", "1a", 0, 0, 0], ["Zr", "1b", 0, 0, 0.5], ["Ge", "2i", 0.3148, 0.6747, 0.7508], ["O", "2i", 0.0734, 0.6627, 0.8728], ["O", "2i", 0.1028, 0.9303, 0.2509], ["O", "2i", 0.2829, 0.3748, 0.6045], ["O", "2i", 0.3112, 0.891, 0.6251], ["O", "2i", 0.3975, 0.2459, 0.0567]], "relaxed_in": "r²SCAN", "starting_structure": "a calculated one from the Materials Project", "slab": {"atoms": 96, "thickness_A": 20.2, "surface_cell": {"a": 5.79, "b": 10.95, "gamma": 86.8}}}, "values": {"surface_energy_J_per_m2": 1.2, "ionisation_energy_eV": 8.1, "electron_affinity_eV": 3.57, "ionisation_energy_hse06_eV": 8.91, "electron_affinity_hse06_eV": 3.24, "gap_at_face_eV": 3.82, "filled_surface_states_above_valence_top_eV": 0.71, "tensile_surface_stress_averaged_over_directions_N_per_m": 0.7, "outer_atoms_move_out_from_slab_middle_A": {"O": -0.73}}, "ground_state": {"method": "r²SCAN", "program": "dft", "energy_above_hull_meV_per_atom": 10, "magnetic_order": "none"}, "notes_on_the_results": {"notes": ["Relaxing moves O atoms by up to 1.5 Å, so the values are of a face that has rearranged, and may no longer end as it was cut.", "The cut breaks 9.5 Ca–O (2.42 to 2.69 Å) and 6.3 Zr–O (2.04 to 2.14 Å) bonds per nm², besides 3.2 Ca–O (3.14 Å) contacts, for the two new faces together.", "Another cut of this face gives 1.02 J/m²."]}, "run_times": {"this_property": ["The learned potential PET-OMat, first guess at the structure, which DFT may not use (16 atoms): 10 s on 4 vCPUs (AMD EPYC).", "The learned potential PET-OMat, screening and relaxations of candidate slabs, 3 runs (at most 128 atoms): from 2.5 min (1 face) to 14 min (18 faces) on 16 vCPUs, summing to 20 min.", "r²SCAN relaxation in a fixed cell, 10 runs (cell with vacuum): from 25 s (64 atoms, 6 k-points, 6 steps) to 2.2 min (64 atoms, 9 k-points, 13 steps) on 16 vCPUs (Intel Xeon), summing to 9.5 min.", "r²SCAN single point, 4 runs: from 10 s (16 atoms, 72 k-points) to 70 s (64 atoms, 9 k-points, cell with vacuum) on 4 vCPUs, summing to 1.9 min.", "r²SCAN single point, 14 runs (cell with vacuum): from 14 s (64 atoms, 4 k-points) to 76 s (96 atoms, 8 k-points) on 16 vCPUs (Intel Xeon), summing to 9.0 min.", "r²SCAN single point with band energies, 5 runs (cell with vacuum): from 93 s (64 atoms, 12 k-points, bands at 29 k-points) to 3.5 min (96 atoms, 8 k-points, bands at 22 k-points) on 16 vCPUs (Intel Xeon), summing to 13 min.", "r²SCAN single point with band energies, 2 runs (16 atoms, bands at 1 k-point): 10 s (36 k-points) and 12 s (45 k-points) on 4 vCPUs (Intel Xeon).", "HSE06 single point with band energies (16 atoms, 36 k-points, bands at 2 k-points): 23 s on 16 vCPUs (Intel Xeon).", "HSE06 single point, 4 runs (cell with vacuum): from 93 s (48 atoms, 6 k-points) to 3.5 min (64 atoms, 6 k-points) on 16 vCPUs (Intel Xeon), summing to 11 min.", "Together these used 17 vCPU-hours.", "These runs were for 5 cuts of its faces together."]}}